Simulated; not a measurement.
{"series": "The electrons' wind on atoms that jump 2.72 Å into a vacancy of Ir", "what_changes": "the jumping element", "about": "These values are gathered from the members' own records, and the series may have further members that aren't given here. A pair of members is compared in the methods that have both. The methods disagree on it if two put it in opposite orders, each by more than any stated margin, and it's otherwise too close to tell if one is within that margin. Signs are counted likewise. A percentage is null where the mean size is within the margin. Agreement between methods doesn't show that they're right.", "quantities": [{"quantity": "the wind's coefficient K, in µΩ·cm, for a current along the jump", "methods_and_checks": ["By our own script, with one relaxation time, on Hamiltonians from plane-wave PAW DFT, for a named jump into a vacancy in the bulk. K is the current's work over the whole jump, divided by the jump's length, the charge e and the current density. It's negative where the atom is pushed along the electrons' flow, towards the anode, and K over the metal's resistivity is the wind's part of this jump's effective charge Z*. The field's direct force isn't in it. An element's measured Z* combines all the jumps that carry it through the crystal, and a solute's also has the flow of vacancies around it. This method missed its lab check. Against 14 firmly measured effective charges times resistivities, nearly all in noble or simple metals, the main method had the wrong sign in 1 (sodium, whose cold cell distorted), and erred by a factor of 1.7 on average, with a wrong sign counted as tenfold. Against 14 less certain ones it had the wrong sign in 4, and the factor was 3.3. In transition metals its sign was wrong in 3 of 4. Most measurements include the direct force, and laboratories differ severalfold. We found none for Ru, Mo, Rh, Ir, W or a compound."], "members": [{"member": "Mg", "note": "K's real sign may be the opposite, since this method often had the wrong sign against the few, uncertain measurements in transition metals.", "r²SCAN": 28.0, "PBEsol": 28.0, "RPBE": 29.0, "LAK": 27.0}, {"member": "Al", "note": "K's real sign may be the opposite, since this method often had the wrong sign against the few, uncertain measurements in transition metals.", "r²SCAN": 48.0, "PBEsol": 49.0, "RPBE": 49.0, "LAK": 47.0}, {"member": "Si", "note": "K's real sign may be the opposite, since this method often had the wrong sign against the few, uncertain measurements in transition metals.", "r²SCAN": 53.0, "PBEsol": 53.0, "RPBE": 53.0, "LAK": 51.0}, {"member": "Ti", "note": "K's real sign may be the opposite, since this method often had the wrong sign against the few, uncertain measurements in transition metals.", "r²SCAN": 92.0, "PBEsol": 95.0, "RPBE": 96.0, "LAK": 92.0}, {"member": "V", "note": "K's real sign may be the opposite, since this method often had the wrong sign against the few, uncertain measurements in transition metals. In r²SCAN the atom's d shell abruptly changes its filling, so K is rough. The straight line between two Hamiltonians is an assumption, and these runs can't say whether a real atom has such states. The search found moments, which the wind's runs have, but the path was relaxed without them.", "r²SCAN": 141.0, "PBEsol": 151.0, "RPBE": 154.0}, {"member": "Cr", "note": "K's real sign may be the opposite, since this method often had the wrong sign against the few, uncertain measurements in transition metals.", "r²SCAN": 16.0, "PBEsol": 32.0, "RPBE": 25.0}, {"member": "Mn", "note": "K's real sign may be the opposite, since this method often had the wrong sign against the few, uncertain measurements in transition metals.", "r²SCAN": 25.0, "PBEsol": 29.0, "RPBE": 27.0}, {"member": "Fe", "note": "K's real sign may be the opposite, since this method often had the wrong sign against the few, uncertain measurements in transition metals.", "r²SCAN": 67.0, "PBEsol": 73.0, "RPBE": 72.0}, {"member": "Co", "r²SCAN": 40.0, "PBEsol": 29.0, "RPBE": 47.0}, {"member": "Cu", "note": "K's real sign may be the opposite, since this method often had the wrong sign against the few, uncertain measurements in transition metals.", "r²SCAN": 4.0, "PBEsol": 4.0, "RPBE": 5.0, "LAK": 3.0}, {"member": "Zn", "note": "K's real sign may be the opposite, since this method often had the wrong sign against the few, uncertain measurements in transition metals.", "r²SCAN": 30.0, "PBEsol": 29.0, "RPBE": 30.0, "LAK": 29.0}, {"member": "Ga", "note": "K's real sign may be the opposite, since this method often had the wrong sign against the few, uncertain measurements in transition metals.", "r²SCAN": 42.0, "PBEsol": 42.0, "RPBE": 42.0, "LAK": 41.0}, {"member": "Ge", "note": "K's real sign may be the opposite, since this method often had the wrong sign against the few, uncertain measurements in transition metals.", "r²SCAN": 42.0, "PBEsol": 41.0, "RPBE": 40.0, "LAK": 40.0}, {"member": "Nb", "note": "K's real sign may be the opposite, since this method often had the wrong sign against the few, uncertain measurements in transition metals.", "r²SCAN": 131.0, "PBEsol": 134.0, "RPBE": 135.0, "LAK": 132.0}, {"member": "Mo", "note": "K's real sign may be the opposite, since this method often had the wrong sign against the few, uncertain measurements in transition metals. The search found moments, which the wind's runs have, but the path was relaxed without them.", "r²SCAN": 187.0, "PBEsol": 186.0, "RPBE": 190.0}, {"member": "Ru", "note": "K's real sign may be the opposite, since this method often had the wrong sign against the few, uncertain measurements in transition metals. The search found moments, which the wind's runs have, but the path was relaxed without them.", "r²SCAN": 36.0, "PBEsol": 52.0, "RPBE": 46.0}, {"member": "Rh", "note": "K's real sign may be the opposite, since this method often had the wrong sign against the few, uncertain measurements in transition metals.", "r²SCAN": -5.0, "PBEsol": -2.0, "RPBE": -1.0, "LAK": -5.0}, {"member": "Pd", "note": "K's real sign may be the opposite, since this method often had the wrong sign against the few, uncertain measurements in transition metals.", "r²SCAN": -8.0, "PBEsol": -8.0, "RPBE": -8.0, "LAK": -7.0}, {"member": "Ag", "note": "K's real sign may be the opposite, since this method often had the wrong sign against the few, uncertain measurements in transition metals.", "r²SCAN": 0.0, "PBEsol": -1.0, "RPBE": 0.0, "LAK": -1.0}, {"member": "In", "note": "K's real sign may be the opposite, since this method often had the wrong sign against the few, uncertain measurements in transition metals.", "r²SCAN": 46.0, "PBEsol": 46.0, "RPBE": 46.0, "LAK": 46.0}, {"member": "Sn", "note": "K's real sign may be the opposite, since this method often had the wrong sign against the few, uncertain measurements in transition metals.", "r²SCAN": 66.0, "PBEsol": 66.0, "RPBE": 66.0, "LAK": 66.0}, {"member": "Sb", "note": "K's real sign may be the opposite, since this method often had the wrong sign against the few, uncertain measurements in transition metals.", "r²SCAN": 81.0, "PBEsol": 81.0, "RPBE": 80.0, "LAK": 82.0}, {"member": "Hf", "note": "K's real sign may be the opposite, since this method often had the wrong sign against the few, uncertain measurements in transition metals.", "r²SCAN": 80.0, "PBEsol": 82.0, "RPBE": 82.0, "LAK": 79.0}, {"member": "Ta", "note": "K's real sign may be the opposite, since this method often had the wrong sign against the few, uncertain measurements in transition metals.", "r²SCAN": 120.0, "PBEsol": 122.0, "RPBE": 123.0, "LAK": 119.0}, {"member": "W", "note": "K's real sign may be the opposite, since this method often had the wrong sign against the few, uncertain measurements in transition metals.", "r²SCAN": 163.0, "PBEsol": 163.0, "RPBE": 165.0, "LAK": 164.0}, {"member": "Re", "note": "K's real sign may be the opposite, since this method often had the wrong sign against the few, uncertain measurements in transition metals. The search found moments, which the wind's runs have, but the path was relaxed without them.", "r²SCAN": 161.0, "PBEsol": 163.0, "RPBE": 168.0}, {"member": "Ir", "note": "K's real sign may be the opposite, since this method often had the wrong sign against the few, uncertain measurements in transition metals.", "r²SCAN": 18.0, "PBEsol": 23.0, "RPBE": 23.0, "LAK": 20.0}, {"member": "Pt", "note": "K's real sign may be the opposite, since this method often had the wrong sign against the few, uncertain measurements in transition metals.", "r²SCAN": -2.0, "PBEsol": -1.0, "RPBE": -1.0, "LAK": 0.0}], "agreement": {"margin": 20.0, "all methods": {"on_each_member's_sign": {"agree": 21, "disagree": 0, "too_close_to_tell": 7}, "on_each_pair's_order": {"agree": 283, "disagree": 0, "too_close_to_tell": 95}}, "PBEsol against r²SCAN": {"on_each_member's_sign": {"agree": 21, "disagree": 0, "too_close_to_tell": 7}, "on_each_pair's_order": {"agree": 284, "disagree": 0, "too_close_to_tell": 94}, "mean_difference": 2.11, "mean_absolute_difference_as_percent_of_the_mean_size": 5.1, "mean_absolute_difference_in_changes_between_members_as_percent_of_their_mean_size": 8.1}, "RPBE against r²SCAN": {"on_each_member's_sign": {"agree": 21, "disagree": 0, "too_close_to_tell": 7}, "on_each_pair's_order": {"agree": 288, "disagree": 0, "too_close_to_tell": 90}, "mean_difference": 2.89, "mean_absolute_difference_as_percent_of_the_mean_size": 5.0, "mean_absolute_difference_in_changes_between_members_as_percent_of_their_mean_size": 6.3}, "LAK against r²SCAN": {"on_each_member's_sign": {"agree": 14, "disagree": 0, "too_close_to_tell": 6}, "on_each_pair's_order": {"agree": 146, "disagree": 0, "too_close_to_tell": 44}, "mean_difference": -0.2, "mean_absolute_difference_as_percent_of_the_mean_size": 1.9, "mean_absolute_difference_in_changes_between_members_as_percent_of_their_mean_size": 2.5}}}]}